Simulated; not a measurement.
{"formula": "Sc7Mg2", "space_group": "P-31m", "property": "relaxed structure and formation energy", "method": {"name": "r²SCAN", "program": "dft", "known_error": "On alloys and other crystals with few anions or none in our tests, it missed measured formation enthalpies by 0.05 eV per atom and volumes by 1.5% on average. Its competing phases and elements may have used any of our builds. Put on one zero, their energies agreed within 0.13 meV per atom in nine of ten, but about one magnetic run in fifty ended in another state."}, "notes": ["A learned potential took the relaxation's first steps, and DFT finished it. No distortion of lower symmetry was looked for, except any that an order of spins or orbitals brings, so the crystal may be unstable against one.", "The hull is built from a list of measured and predicted phases of these elements, in the same method. Most of those were relaxed by a learned potential and then loosely by DFT, which in a few left the potential's cell as it was.", "In our tests the cohesive energies of 22 transition metals missed by 0.4 eV per atom on average, and a compound carries its elements' errors in proportion.", "The states at the Fermi level are averaged over about 0.1 eV.", "A label such as Sc1 counts that element's sites, in the structure's order.", "The formation energy is relative to hcp Sc (ferromagnetic in r²SCAN, unlike the real metal; the moments lower that metal by about 40 meV per Sc atom) and hcp Mg.", "Our list of phases has no other structure of this formula, so none was compared.", "r²SCAN can give a metal moments that are too large, or that the real one lacks, and can choose the wrong order."], "structure": {"cell": {"a": 5.653, "c": 8.027}, "sites": [["Sc", "1a", 0, 0, 0], ["Sc", "6k", 0.3313, 0, 0.338], ["Mg", "2c", "1/3", "2/3", 0]], "relaxed_in": "r²SCAN", "before_relaxation": {"source": "a calculated one from the Alexandria database", "space_group": "P-31m", "cell": {"a": 5.61, "c": 8.031}, "sites": [["Sc", "1a", 0, 0, 0], ["Sc", "6k", 0.332, 0, 0.3381], ["Mg", "2c", "1/3", "2/3", 0]]}}, "values": {"formation_energy_eV_per_atom": 0.047, "energy_above_hull_meV_per_atom": 66, "cohesive_energy_eV_per_atom": 3.47, "band_gap_eV": 0.0, "states_at_fermi_level_per_eV_per_atom": 0.89, "unenhanced_sommerfeld_coefficient_mJ_per_K2_per_mol_of_atoms": 2.1, "density_g_per_cm3": 2.72, "volume_Å3_per_atom": 24.69, "magnetic_order": "ferrimagnetic", "kind_of_order_is_decided_in_this_method": true, "net_moment_μB_per_formula_unit": 3.21, "dimensions_of_bonding": 3, "is_polar": false, "nearest_neighbours_Å": {"Sc–Sc": 3.2, "Sc–Mg": 3.26}, "neighbours": {"Sc1": "6 Mg at 3.26 Å and 6 Sc at 3.30 Å [cuboctahedron]", "Sc2": "10 Sc at 3.20 to 3.30 Å and 2 Mg at 3.31 Å [cuboctahedron]", "Mg": "9 Sc (3 at 3.26 and 6 at 3.31 Å) and 3 Mg at 3.26 Å [cuboctahedron]"}, "lowest_mixture_of_other_formulas": [{"formula": "Sc4Mg3", "space_group": "I4/mmm", "share_of_atoms": 0.518, "formation_energy_eV_per_atom": -0.036, "structure_is_from": "Alexandria"}, {"formula": "Sc", "share_of_atoms": 0.481}], "energy_above_that_mixture_meV_per_atom": 66}, "run_times": {"relaxation_and_ground_state": ["The learned potential PET-MAD, first guess at the structure, which DFT may not use (9 atoms): 9 s on 4 vCPUs (AMD EPYC).", "r²SCAN single point, 6 runs (9 atoms): from 9 s (245 k-points, light settings) to 42 s (245 k-points, spin-polarised, light settings) on 4 vCPUs (AMD EPYC), summing to 1.8 min.", "r²SCAN single point, 13 runs (spin-polarised): from 8 s (9 atoms, 245 k-points, light settings) to 59 s (18 atoms, 96 k-points, light settings) on 16 vCPUs (AMD EPYC), summing to 4.8 min.", "r²SCAN relaxation (9 atoms, 245 k-points, spin-polarised, 5 steps): 19 s on 16 vCPUs (AMD EPYC).", "r²SCAN single point with band energies (9 atoms, 375 k-points, bands at 131 k-points, spin-polarised): 23 s on 16 vCPUs (AMD EPYC).", "Together these used 96 vCPU-minutes."]}}